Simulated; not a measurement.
{"material": "Pt(111) on CaTiO₃(100) (orthorhombic perovskite structure)", "family": "metal films on oxides and halides", "design": {"metal": "Pt(111)", "substrate": "CaTiO3(100)"}, "interface": "Pt(111) on CaTiO₃(100) (orthorhombic perovskite structure)", "metal_structure": "fcc", "model": "A clean film on a clean face, at 0 K. It is strained to a common cell with at least six of its atoms to a layer, and never to a smaller one or a multiple of that, even where the two lattices match, so it usually meets the face at many different sites. The work of adhesion is the work to part them, or twice the metal's surface energy if that is less. The contact angle follows from it by the Young–Dupré equation.", "method": "r²SCAN+rVV10 with PAW at 450 eV, in the DFT code. The learned potential PET-MAD searched for the face's reconstruction and the film's placing, and DFT relaxed the lowest that it found, with the ceramic's lower half held and the film's outer layers rigid. There is no dipole correction. Each material's crystal and surface energy, and an insulator's band edges, were calculated once beforehand, and aren't among this design's timed runs.", "check_against_measurements": {"summary": "The work of adhesion was compared with published wetting, mostly read at second hand (Harding 1970, Ogino 1973, Li 1992, Gladkikh 2015, and others). Nearly all is of liquid drops, whose works were divided by 0.78, the median ratio of the liquids' measured tensions to the calculated surface energies. On 46 pairs, changes were 0.73 J/m² off, against 0.84 for predicting none, but changes of substrate alone were no better than predicting none, and Fe, Co and Ni on silica came out about 1 J/m² too low. So the least change is supported only for a change of metal. A single contact angle, fitted to all pairs, does better, at 0.60. Pairs that reacted in the laboratory were left out, though some are allowed here, such as Ti on MgO. The angle was not scored, and the height and the barrier are unchecked. Three pairs that were found later, on Y₂O₃ and BaTiO₃, were missed by 0.4 to 0.6 J/m², and leave those figures nearly as they are. Only 16 of the listed crystals were compared, so the rest are unchecked, as are films of Sb, Bi and compounds.", "properties": {"work of adhesion": {"bar": "missed, with an error in a change of 0.73 J/m² where at most 0.45 was allowed, and 73% of signs right where 80% were needed", "least_change_taken_as_resolved": "0.8 J/m²"}}, "failed": {"a work of adhesion's change between two substrates": "an error in a change of 0.68 J/m², against a bar of 0.45 and 0.60 for predicting no change"}}, "warnings": ["A barrier below about 1 eV may be no barrier at all, since r²SCAN's Fermi level stops near its own conduction edge, which lies up to 0.8 eV below HSE06's.", "There is no Hubbard U, and no spin unless the metal is a magnet, so electrons that pass to the oxide's cations are poorly described."], "work_of_adhesion_J_per_m2": 1.15, "work_to_part_J_per_m2": 1.15, "work_to_part_before_sides_relax_J_per_m2": 1.44, "work_to_part_by_PET_MAD_J_per_m2": 0.74, "given_back_as_sides_relax_J_per_m2": {"film": 0.08, "ceramic": 0.22}, "contact_angle_degrees": 117, "metal_surface_energy_J_per_m2": 2.1, "ceramic_surface_energy_mean_of_both_faces_J_per_m2": 1.37, "first_layer_above_highest_ceramic_atom_angstrom": 2.04, "first_layer_to_nearest_ceramic_atom": {"Pt–O": {"least_angstrom": 2.07, "mean_angstrom": 2.79, "film_atoms": 12, "film_atoms_near_the_least": 4, "near_means_within_angstrom": 0.35}, "Pt–Ca": {"least_angstrom": 2.86, "mean_angstrom": 3.51, "film_atoms": 12, "film_atoms_near_the_least": 2, "near_means_within_angstrom": 0.35}, "Pt–Ti": {"least_angstrom": 3.04, "mean_angstrom": 3.59, "film_atoms": 12, "film_atoms_near_the_least": 4, "near_means_within_angstrom": 0.35}}, "in_the_top_angstrom_of_a_cell_of_the_bare_face": "4 O, 1 Ca and 2 Ti", "area_angstrom2": 81.4, "film_principal_strains": [0.0549, -0.0363], "angle_as_laid_between_film_shortest_in_plane_bond_and_face_shortest_repeat_degrees": 0.0, "k_mesh": [5, 2, 1], "electron_barrier_with_HSE06_edges_eV": 0.78, "ceramic_HSE06_gap_on_its_mesh_eV": 3.94, "barrier_range_over_the_middle_atoms_eV": 0.43, "barrier_definition": "The bulk's HSE06 conduction edge, lined up on the electrostatic potential at the slab's middle atoms, less the slab's r²SCAN+rVV10 Fermi level. The range is the span of those atoms' line-ups. That span is between single sites of a thin, relaxed slab, and isn't the mean's error. In 173 test designs the innermost atoms alone moved the mean by at most about 0.25 eV.", "bulk_HSE06_and_r2SCAN_edges_seconds_on_16_CPUs": 83, "crystals": ["CaTiO₃ is indexed in Pnma, with a = 5.435 Å, b = 7.608 Å, c = 5.350 Å, as DFT relaxed it. It started from the Crystallography Open Database's entry 1567488, which PET-MAD relaxed first."], "structure_relaxed_by_PET_MAD": {"cell_angstrom": [[0.0, 5.35, 0.0], [-15.216, 0.0, 0.0], [0.0, 0.0, 29.939]], "elements": ["O", "O", "O", "O", "Ca", "Ca", "O", "O", "Ti", "Ti", "Ti", "Ti", "O", "O", "Ca", "Ca", "O", "O", "O", "O", "O", "O", "O", "O", "Ca", "Ca", "O", "O", "Ti", "Ti", "Ti", "Ti", "O", "O", "Ca", "Ca", "O", "O", "O", "O", "O", "O", "O", "O", "Ca", "Ca", "O", "O", "Ti", "Ti", "Ti", "Ti", "O", "O", "Ca", "Ca", "O", "O", "O", "O", "O", "O", "O", "O", "Ca", "Ca", "O", "O", "Ti", "Ti", "Ti", "Ti", "O", "O", "Ca", "Ca", "O", "O", "O", "O", "Pt", "Pt", "Pt", "Pt", "Pt", "Pt", "Pt", "Pt", "Pt", "Pt", "Pt", "Pt", "Pt", "Pt", "Pt", "Pt", "Pt", "Pt", "Pt", "Pt", "Pt", "Pt", "Pt", "Pt", "Pt", "Pt", "Pt", "Pt", "Pt", "Pt", "Pt", "Pt", "Pt", "Pt", "Pt", "Pt", "Pt", "Pt", "Pt", "Pt", "Pt", "Pt", "Pt", "Pt", "Pt", "Pt", "Pt", "Pt"], "positions_angstrom": [[-3.908, 1.726, 5.5], [-11.515, 1.726, 5.5], [-7.503, 1.726, 5.5], [-15.111, 1.726, 5.5], [-1.901, 2.681, 6.242], [-9.509, 2.681, 6.242], [-5.705, 4.988, 6.15], [-13.313, 4.988, 6.15], [-15.131, 0.257, 6.456], [-7.523, 0.257, 6.456], [-3.887, 0.257, 6.456], [-11.495, 0.257, 6.456], [-1.902, 0.121, 6.401], [-9.509, 0.121, 6.401], [-5.705, 2.774, 6.592], [-13.313, 2.774, 6.592], [-3.572, 3.74, 7.515], [-11.18, 3.74, 7.515], [-0.231, 3.74, 7.515], [-7.838, 3.74, 7.515], [-4.096, 1.06, 8.074], [-11.704, 1.06, 8.074], [-7.314, 1.06, 8.074], [-14.922, 1.06, 8.074], [-1.902, 5.338, 8.905], [-9.51, 5.338, 8.905], [-5.706, 3.09, 9.055], [-13.313, 3.09, 9.055], [-0.005, 2.808, 9.106], [-7.613, 2.808, 9.106], [-3.799, 2.808, 9.106], [-11.406, 2.808, 9.106], [-1.902, 2.283, 9.19], [-9.509, 2.283, 9.19], [-5.706, 0.095, 9.478], [-13.313, 0.095, 9.478], [-3.496, 4.233, 10.292], [-11.104, 4.233, 10.292], [-0.308, 4.233, 10.292], [-7.916, 4.233, 10.292], [-4.087, 1.561, 10.801], [-11.695, 1.553, 10.803], [-7.324, 1.562, 10.799], [-14.933, 1.552, 10.804], [-1.932, 2.747, 11.577], [-9.482, 2.746, 11.574], [-5.707, 4.955, 11.806], [-13.313, 4.959, 11.796], [-15.213, 0.095, 11.934], [-7.59, 0.113, 11.954], [-3.823, 0.112, 11.957], [-11.417, 0.094, 11.93], [-1.897, 0.382, 12.042], [-9.515, 0.384, 12.036], [-5.707, 2.676, 12.13], [-13.315, 2.692, 12.075], [-3.541, 3.724, 12.99], [-11.141, 3.669, 12.948], [-0.267, 3.67, 12.951], [-7.878, 3.726, 12.993], [-4.093, 1.047, 13.559], [-11.675, 0.949, 13.604], [-7.329, 1.047, 13.558], [-14.951, 0.95, 13.608], [-1.875, 0.038, 14.476], [-9.532, 0.037, 14.461], [-5.709, 2.928, 14.564], [-13.312, 2.891, 14.483], [-0.066, 2.747, 14.504], [-7.672, 2.83, 14.582], [-3.746, 2.828, 14.58], [-11.347, 2.746, 14.5], [-1.919, 2.269, 14.668], [-9.499, 2.265, 14.681], [-5.713, -0.015, 14.917], [-13.316, -0.098, 14.969], [-3.59, 4.378, 15.573], [-11.188, 4.204, 15.603], [-0.226, 4.196, 15.617], [-7.831, 4.37, 15.582], [-3.278, 4.765, 17.603], [-3.208, 7.433, 17.599], [-5.704, 6.137, 17.709], [-8.267, 4.779, 17.592], [-5.722, 8.776, 17.763], [-8.155, 7.445, 17.616], [-10.79, 6.312, 17.656], [-13.314, 4.947, 17.842], [-10.925, 8.972, 17.588], [-13.357, 7.596, 17.619], [-0.59, 6.278, 17.636], [-0.662, 8.936, 17.585], [-1.502, 4.915, 19.893], [-1.462, 7.606, 19.851], [-3.979, 6.165, 19.925], [-6.558, 4.818, 19.974], [-3.992, 8.839, 19.962], [-6.569, 7.493, 19.989], [-9.058, 6.135, 19.868], [-11.582, 4.911, 19.982], [-9.116, 8.82, 19.882], [-11.612, 7.591, 19.907], [-14.175, 6.257, 19.988], [-14.176, 8.915, 19.98], [0.204, 4.864, 22.173], [0.204, 7.539, 22.173], [-2.332, 6.202, 22.173], [-4.868, 4.864, 22.173], [-2.332, 8.877, 22.173], [-4.868, 7.539, 22.173], [-7.404, 6.202, 22.173], [-9.94, 4.864, 22.173], [-7.404, 8.877, 22.173], [-9.94, 7.539, 22.173], [-12.476, 6.202, 22.173], [-12.476, 8.877, 22.173], [-3.177, 4.864, 24.439], [-3.177, 7.539, 24.439], [-5.713, 6.202, 24.439], [-8.249, 4.864, 24.439], [-5.713, 8.877, 24.439], [-8.249, 7.539, 24.439], [-10.785, 6.202, 24.439], [-13.321, 4.864, 24.439], [-10.785, 8.877, 24.439], [-13.321, 7.539, 24.439], [-0.641, 6.202, 24.439], [-0.641, 8.877, 24.439]]}, "structure_relaxed_by_DFT": {"cell_angstrom": [[0.0, 5.35, 0.0], [-15.216, 0.0, 0.0], [0.0, 0.0, 29.939]], "elements": ["O", "O", "O", "O", "Ca", "Ca", "O", "O", "Ti", "Ti", "Ti", "Ti", "O", "O", "Ca", "Ca", "O", "O", "O", "O", "O", "O", "O", "O", "Ca", "Ca", "O", "O", "Ti", "Ti", "Ti", "Ti", "O", "O", "Ca", "Ca", "O", "O", "O", "O", "O", "O", "O", "O", "Ca", "Ca", "O", "O", "Ti", "Ti", "Ti", "Ti", "O", "O", "Ca", "Ca", "O", "O", "O", "O", "O", "O", "O", "O", "Ca", "Ca", "O", "O", "Ti", "Ti", "Ti", "Ti", "O", "O", "Ca", "Ca", "O", "O", "O", "O", "Pt", "Pt", "Pt", "Pt", "Pt", "Pt", "Pt", "Pt", "Pt", "Pt", "Pt", "Pt", "Pt", "Pt", "Pt", "Pt", "Pt", "Pt", "Pt", "Pt", "Pt", "Pt", "Pt", "Pt", "Pt", "Pt", "Pt", "Pt", "Pt", "Pt", "Pt", "Pt", "Pt", "Pt", "Pt", "Pt", "Pt", "Pt", "Pt", "Pt", "Pt", "Pt", "Pt", "Pt", "Pt", "Pt", "Pt", "Pt"], "positions_angstrom": [[-3.908, 1.726, 5.5], [-11.515, 1.726, 5.5], [-7.503, 1.726, 5.5], [-15.111, 1.726, 5.5], [-1.901, 2.681, 6.242], [-9.509, 2.681, 6.242], [-5.705, 4.988, 6.15], [-13.313, 4.988, 6.15], [-15.131, 0.257, 6.456], [-7.523, 0.257, 6.456], [-3.887, 0.257, 6.456], [-11.495, 0.257, 6.456], [-1.902, 0.121, 6.401], [-9.509, 0.121, 6.401], [-5.705, 2.774, 6.592], [-13.313, 2.774, 6.592], [-3.572, 3.74, 7.515], [-11.18, 3.74, 7.515], [-0.231, 3.74, 7.515], [-7.838, 3.74, 7.515], [-4.096, 1.06, 8.074], [-11.704, 1.06, 8.074], [-7.314, 1.06, 8.074], [-14.922, 1.06, 8.074], [-1.902, 5.338, 8.905], [-9.51, 5.338, 8.905], [-5.706, 3.09, 9.055], [-13.313, 3.09, 9.055], [-0.005, 2.808, 9.106], [-7.613, 2.808, 9.106], [-3.799, 2.808, 9.106], [-11.406, 2.808, 9.106], [-1.902, 2.283, 9.19], [-9.509, 2.283, 9.19], [-5.706, 0.095, 9.478], [-13.313, 0.095, 9.478], [-3.496, 4.233, 10.292], [-11.104, 4.233, 10.292], [-0.308, 4.233, 10.292], [-7.916, 4.233, 10.292], [-4.091, 1.565, 10.784], [-11.697, 1.555, 10.78], [-7.313, 1.564, 10.782], [-14.925, 1.556, 10.782], [-1.934, 2.742, 11.576], [-9.462, 2.744, 11.58], [-5.7, 4.95, 11.794], [-13.311, 4.96, 11.779], [-15.203, 0.095, 11.92], [-7.577, 0.11, 11.951], [-3.822, 0.112, 11.947], [-11.412, 0.097, 11.919], [-1.893, 0.386, 12.013], [-9.508, 0.387, 12.012], [-5.706, 2.671, 12.146], [-13.307, 2.698, 12.051], [-3.538, 3.729, 12.975], [-11.142, 3.671, 12.915], [-0.26, 3.672, 12.921], [-7.857, 3.737, 12.984], [-4.088, 1.056, 13.542], [-11.672, 0.943, 13.59], [-7.303, 1.064, 13.538], [-14.938, 0.942, 13.592], [-1.858, 0.031, 14.429], [-9.524, 0.036, 14.425], [-5.693, 2.938, 14.573], [-13.303, 2.89, 14.444], [-0.051, 2.739, 14.466], [-7.663, 2.828, 14.589], [-3.728, 2.829, 14.571], [-11.341, 2.745, 14.463], [-1.904, 2.263, 14.61], [-9.487, 2.269, 14.603], [-5.695, -0.024, 14.9], [-13.302, -0.119, 14.948], [-3.556, 4.398, 15.524], [-11.163, 4.201, 15.546], [-0.212, 4.19, 15.558], [-7.816, 4.417, 15.522], [-3.16, 4.779, 17.528], [-3.121, 7.45, 17.547], [-5.59, 6.154, 17.667], [-8.159, 4.764, 17.531], [-5.629, 8.799, 17.685], [-8.042, 7.435, 17.514], [-10.664, 6.34, 17.625], [-13.223, 4.955, 17.794], [-10.796, 9.007, 17.525], [-13.216, 7.608, 17.586], [-0.49, 6.349, 17.609], [-0.538, 9.014, 17.544], [-1.521, 4.928, 19.789], [-1.482, 7.616, 19.797], [-3.983, 6.185, 19.862], [-6.579, 4.836, 19.866], [-4.005, 8.859, 19.874], [-6.578, 7.513, 19.893], [-9.041, 6.167, 19.802], [-11.563, 4.926, 19.904], [-9.118, 8.84, 19.772], [-11.622, 7.605, 19.845], [-14.185, 6.268, 19.904], [-14.204, 8.921, 19.881], [0.127, 4.88, 22.064], [0.127, 7.555, 22.064], [-2.409, 6.217, 22.064], [-4.945, 4.88, 22.064], [-2.409, 8.893, 22.064], [-4.945, 7.555, 22.064], [-7.481, 6.217, 22.064], [-10.017, 4.88, 22.064], [-7.481, 8.893, 22.064], [-10.017, 7.555, 22.064], [-12.553, 6.217, 22.064], [-12.553, 8.893, 22.064], [-3.255, 4.88, 24.331], [-3.255, 7.555, 24.331], [-5.791, 6.217, 24.331], [-8.326, 4.88, 24.331], [-5.791, 8.893, 24.331], [-8.326, 7.555, 24.331], [-10.862, 6.217, 24.331], [-13.398, 4.88, 24.331], [-10.862, 8.893, 24.331], [-13.398, 7.555, 24.331], [-0.719, 6.217, 24.331], [-0.719, 8.893, 24.331]]}, "run_times": ["search of a film's placings with PET-MAD (128 atoms): 70 s on 16 vCPUs (AMD EPYC).", "r²SCAN+rVV10 relaxation of a slab, 5 runs (48 to 128 atoms): 56 to 432 s each on 16 vCPUs (AMD EPYC, Intel Xeon).", "r²SCAN+rVV10 levels of a slab (128 atoms): 219 s on 16 vCPUs (Intel Xeon)."]}